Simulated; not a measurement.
{"formula": "CsAcHfS4", "space_group": "P2_1/m", "property": "relaxed structure and formation energy", "method": {"name": "r²SCAN+rVV10", "program": "dft", "known_error": "On compounds with a large volume per atom in our tests, it missed measured formation enthalpies by 0.06 eV per atom and volumes by 1.7% on average."}, "notes": ["A learned potential took the relaxation's first steps, and DFT finished it. No distortion of lower symmetry was looked for, except any that an order of spins or orbitals brings, so the crystal may be unstable against one.", "The values with spin–orbit coupling rest on a further run, with no atom moved. All the others leave it out.", "The hull is built from a list of measured and predicted phases of these elements, in the same method. Most of those were relaxed by a learned potential and then loosely by DFT, which in a few left the potential's cell as it was.", "In our tests the cohesive energies of 22 transition metals missed by 0.4 eV per atom on average, and a compound carries its elements' errors in proportion.", "A label such as S1 counts that element's sites, in the structure's order.", "The formation energy is relative to bcc Cs, fcc Ac, hcp Hf and orthorhombic S₈.", "Our list of phases has no other structure of this formula, so none was compared.", "Actinium has no stable isotope, so this crystal is radioactive.", "The gap in r²SCAN+rVV10 is typically 20 to 30% too narrow, by our tests."], "values": {"formation_energy_eV_per_atom": -1.987, "energy_above_hull_meV_per_atom": 106, "cohesive_energy_eV_per_atom": 5.36, "band_gap_eV": 3.1, "gap_is_direct": true, "least_direct_gap_eV": 3.1, "density_g_per_cm3": 4.88, "volume_Å3_per_atom": 32.41, "magnetic_order": "none", "formation_energy_with_spin_orbit_eV_per_atom": -1.984, "band_gap_with_spin_orbit_eV": 3.11, "least_direct_gap_with_spin_orbit_eV": 3.11, "dimensions_of_bonding": 3, "is_polar": false, "nearest_neighbours_Å": {"Hf–S": 2.35, "Ac–S": 3.01, "Cs–S": 3.48}, "neighbours": {"Cs": "8 S at 3.48 to 3.83 Å", "Ac": "8 S (6 at 3.01 to 3.08 and 2 at 3.76 Å) and 2 Hf at 3.77 Å [1 more S at 4.46 Å]", "Hf": "4 S (1 at 2.35, 1 at 2.37 and 2 at 2.38 Å) and 2 Ac at 3.77 Å [HfS₄ tetrahedron, angles 99 to 117°]", "S1": "1 Hf at 2.37 Å, 1 Ac at 3.01 Å and 3 Cs (1 at 3.54 and 2 at 3.69 Å)", "S2": "1 Hf at 2.35 Å, 3 Ac (1 at 3.08 and 2 at 3.76 Å) and 1 Cs at 3.48 Å", "S3": "1 Hf at 2.38 Å, 2 Ac at 3.03 and 3.08 Å and 2 Cs at 3.78 and 3.83 Å"}, "lowest_mixture_of_other_formulas": [{"formula": "Ac2HfS5", "space_group": "Pnma", "share_of_atoms": 0.571, "formation_energy_eV_per_atom": -2.325, "structure_is_by_analogy": true}, {"formula": "Cs2HfS3", "space_group": "Cmcm", "share_of_atoms": 0.429, "formation_energy_eV_per_atom": -1.783, "structure_is_by_analogy": true}], "energy_above_that_mixture_meV_per_atom": 106}, "structure": {"cell": {"a": 7.196, "b": 6.983, "c": 9.531, "beta": 108.65}, "sites": [["Cs", "2e", 0.2215, 0.25, 0.4376], ["Ac", "2e", 0.2726, 0.25, 0.9467], ["Hf", "2e", 0.7193, 0.25, 0.8209], ["S", "2e", 0.9227, 0.25, 0.6689], ["S", "2e", 0.9253, 0.25, 0.0689], ["S", "4f", 0.5048, 0.0082, 0.208]], "relaxed_in": "r²SCAN+rVV10", "before_relaxation": {"source": "a calculated one from the Alexandria database", "space_group": "P2_1/m", "cell": {"a": 7.307, "b": 7.123, "c": 9.728, "beta": 107.53}, "sites": [["Cs", "2e", 0.2162, 0.25, 0.4343], ["Ac", "2e", 0.2789, 0.25, 0.9474], ["Hf", "2e", 0.7327, 0.25, 0.8303], ["S", "2e", 0.9359, 0.25, 0.6796], ["S", "2e", 0.9368, 0.25, 0.07], ["S", "4f", 0.4906, 0.004, 0.1984]]}}, "notes_on_the_results": {"notes": ["Through its 8 S, Ac shares edges with 4 Ac and 4 Hf, and corners with 2 Ac. Through its 4 S, Hf shares edges with 4 Ac. That count leaves out Cs.", "No moments survive from a start with parallel spins.", "The band gap is direct, at the zone-boundary point k = (0.5, 0, 0). Here k is in the reciprocal axes of the conventional cell."]}, "run_times": {"relaxation_and_ground_state": ["The learned potential PET-MAD, first guess at the structure, which DFT may not use (14 atoms): 10 s on 4 vCPUs (Intel Xeon).", "r²SCAN+rVV10 single point, 2 runs (14 atoms): 50 s (18 k-points) and 2.5 min (24 k-points, spin-polarised) on 4 vCPUs (Intel Xeon).", "r²SCAN+rVV10 single point (14 atoms, 90 k-points): 51 s on 16 vCPUs (Intel Xeon).", "r²SCAN+rVV10 relaxation (14 atoms, 24 k-points, 6 steps): 70 s on 16 vCPUs (Intel Xeon).", "r²SCAN+rVV10 single point with band energies, 2 runs (14 atoms, 24 k-points): 18 s (bands at 33 k-points) and 31 s (bands at 77 k-points) on 16 vCPUs (Intel Xeon).", "r²SCAN+rVV10 single point with band energies (14 atoms, 24 k-points, bands at 10 k-points): 79 s on 4 vCPUs (Intel Xeon).", "r²SCAN+rVV10+SOC single point with band energies (14 atoms, 18 k-points, bands at 16 k-points): 51 s on 16 vCPUs (AMD EPYC).", "Together these used 78 vCPU-minutes."]}}